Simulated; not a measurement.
{"molecule": "SnF(NH2)2", "what": "The cross section and rate for the ionisation of diamidofluorotin by electrons, with its polarisability, in the gas", "formula": "H4FN2Sn", "ligands": {"NH2": "amido"}, "about": "Each species is calculated as one molecule in vacuum, in its lowest form found. Molecules are chosen to fill series, and some have never been made.", "series": ["The ions of MF(NH2)2, in the gas", "The ions of Sn(NH2)2X, in the gas", "The ions of SnFX2, in the gas", "The ions of SnFₙ(NH2)2, in the gas", "The ions of SnF₃₋ₙ(NH2)ₙ, in the gas", "The ions of SnF(NH2)ₙ, in the gas"], "method": {"structure": "The lowest form found of the neutral, a doublet, from starts that the learned potential OrbMol-v2 proposed. It was relaxed in ωB97X-D3(BJ), in PySCF.", "cross_section": "The binary-encounter-Bethe (BEB) model of Kim and Rudd (Phys. Rev. A 50, 3954), a formula with no fitted constant, on the binding and kinetic energies of Hartree–Fock orbitals from PySCF 2.15.1. Those are in def2-TZVP. The level with the largest share (94%) of the orbital that ωB97X-D3(BJ)'s ion lacks is moved to ωB97M-V's vertical ionisation energy, as is any that lies above that, and the others keep Hartree–Fock's energies, which are often too deep. The rates depend strongly on those levels, so they're rougher than the peak. It's the total over all the ions that a collision gives, but leaves out excitation followed by autoionisation. Orbitals of like energies are listed together. Atoms beyond Ne have that basis uncontracted, and SBKJC core potentials, after Huo and Kim (Chem. Phys. Lett. 319, 576). Ionisation from those cores is left out.", "on_G₀W₀'s_levels": "The same sum, on ωB97X-D3(BJ)'s orbitals in that basis, with their binding energies from PySCF's G₀W₀ (density-fitted, by analytic continuation), and with no level moved. Each estimates a band of the photoelectron spectrum, without spin–orbit coupling, though beyond about 20 eV a real band often breaks up into satellites. Levels that DFT puts deeper than 40 eV only keep DFT's energies, and are marked so. A level's make-up is Löwdin's, in the free atoms' orbitals. Each spin has levels of its own, which only roughly stand for the ion's multiplets.", "dipole_and_polarisability": "ωB97M-V without its VV10 term, in PySCF, with all electrons in x2c-TZVPPall and diffuse functions. The polarisability is the electronic part alone, from the dipole in small static fields."}, "checks_against_measurements": ["On 13 measured peak cross sections of main-group molecules (etchants, CO2 and halides of Si, Ga, Ge and Sn), BEB on Hartree–Fock's levels is off by a mean of 1.54 Å² (20.6%), and it misses the limits that were set beforehand (20% in values, 50% in their differences, and 85% of those with the right sign). Its mean signed error is -9.8%, and its largest is 3.71 Å². Its differences between related molecules are 38% off, and 10 of the 11 that are clearly not zero have the right sign. On those 13, BEB on G₀W₀'s levels is off by 22.7%, and misses the limits too. On 7 more (alcohols, oxides of nitrogen and C2H2), which are too few to judge, the two are off by 12.5% and 20.6%, or 16.1% and 19.5% with a rough value for SiMe4.", "The rates, and the cross sections away from the peak, aren't checked.", "On 240 measured photoelectron bands up to 20 eV, of 50 small closed-shell molecules with no metal (matched in order), G₀W₀ is off by a mean of 0.24 eV (1.6%) and at most 1.0 eV, which passes the limit of 3% that was set beforehand. On 58 measured first bands of closed shells, many with heavy atoms, G₀W₀ is off by a mean of 0.15 eV (1.3%) and at most 0.5 eV, which passes the limit of 3% that was set beforehand. Radicals' aren't checked.", "On 16 measured polarisabilities (of hydrides, halides, three metallocenes and OsO4), ωB97M-V is off by a mean of 0.31 Å³ (3.6%), which passes the limit of 6% that was set beforehand, as do its trends. It had no case like this one, so this counts as unchecked."], "vertical_ionisation_energy_eV": {"ωB97M-V": 8.47, "PBE0-D3(BJ)": 8.36, "r²SCAN-D4": 8.28, "B2GP-PLYP-D3(BJ)": 8.31, "CCSD(T)": 8.26}, "Hartree–Fock_orbitals_[binding_eV,kinetic_eV,electrons]": [[9.4, 28.5, 1, "moved to the ionisation energy"], [10.5, 35.8, 1], [11.3, 36.3, 1], [12.0, 42.2, 1], [12.8, 37.1, 1], [13.7, 42.0, 1], [14.3, 44.5, 1], [15.1, 56.8, 1], [15.5, 66.2, 1], [15.8, 77.0, 3], [16.1, 72.0, 1], [17.5, 35.3, 3], [17.8, 35.3, 1], [18.1, 45.7, 1], [18.7, 42.1, 1], [30.1, 47.7, 2], [30.9, 49.4, 2], [40.5, 104.1, 2], [423.3, 602.0, 4], [713.4, 1013.4, 2]], "BEB_cross_section_Å²": {"10 eV": 0.165, "12 eV": 0.492, "15 eV": 1.29, "20 eV": 3.09, "30 eV": 5.99, "50 eV": 8.53, "70 eV": 9.22, "100 eV": 9.15, "200 eV": 7.49, "500 eV": 4.52, "1000 eV": 2.77}, "its_peak": {"eV": 80, "Å²": 9.28}, "BEB_rate_coefficient_for_Maxwellian_electrons_m³_per_s": {"kT = 2 eV": {"value": 2.7e-16, "with_the_methods'_highest_and_lowest_ionisation_energies": [2.7e-16, 3e-16]}, "kT = 3 eV": {"value": 1.9e-15, "with_the_methods'_highest_and_lowest_ionisation_energies": [1.9e-15, 2e-15]}, "kT = 5 eV": {"value": 1.2e-14, "with_the_methods'_highest_and_lowest_ionisation_energies": [1.2e-14, 1.2e-14]}, "kT = 10 eV": {"value": 6.1e-14, "with_the_methods'_highest_and_lowest_ionisation_energies": [6.1e-14, 6.2e-14]}}, "on_G₀W₀'s_levels": {"G₀W₀_levels_[binding_eV,kinetic_eV,electrons,make-up]": [[8.6, 33.2, 1, "44% N 2p, 25% Sn 5s"], [9.9, 40.0, 1, "87% N 2p"], [10.5, 38.5, 1, "70% N 2p"], [10.6, 43.3, 1, "89% N 2p"], [11.4, 40.0, 1, "63% N 2p"], [12.7, 59.6, 1, "48% N 2p, 39% F 2p"], [13.0, 67.1, 1, "57% F 2p, 35% N 2p"], [13.5, 77.9, 2, "90% F 2p"], [13.8, 62.9, 2, "60% F 2p, 26% N 2p"], [13.9, 54.1, 1, "43% N 2p, 40% F 2p"], [14.2, 65.4, 1, "64% F 2p, 23% N 2p"], [16.5, 35.8, 5, "59% N 2p, 26% H 1s"], [16.9, 33.9, 1, "39% N 2p, 34% Sn 5s"], [26.3, 49.4, 3, "62% N 2s, 28% H 1s"], [26.8, 48.9, 1, "61% N 2s, 27% H 1s"], [34.5, 104.6, 2, "91% F 2s"], [392.0, 601.5, 4, "100% N 1s", "DFT's"], [671.8, 1012.9, 2, "100% F 1s", "DFT's"]], "BEB_cross_section_Å²": {"10 eV": 0.139, "12 eV": 0.615, "15 eV": 1.69, "20 eV": 3.92, "30 eV": 7.12, "50 eV": 9.87, "70 eV": 10.6, "100 eV": 10.4, "200 eV": 8.45, "500 eV": 5.06, "1000 eV": 3.09}, "its_peak": {"eV": 78, "Å²": 10.6}, "BEB_rate_coefficient_for_Maxwellian_electrons_m³_per_s": {"kT = 2 eV": 3.2e-16, "kT = 3 eV": 2.4e-15, "kT = 5 eV": 1.5e-14, "kT = 10 eV": 7.3e-14}, "agreement": "Its first level, at 8.60 eV, is 2% above ωB97M-V's vertical ionisation energy. Its peak is 14% above that on Hartree–Fock's levels, and its rate at kT = 3 eV is 23% above theirs."}, "in_ωB97M-V": {"dipole_moment_D": 3.55, "mean_polarisability_Å³": 9.67}, "atoms_in_ωB97X-D3(BJ)_Å": "Sn 0.000 0.000 0.000; F -0.876 -1.701 -0.313; N -0.992 0.682 1.638; H -0.399 1.075 2.360; H -1.547 -0.056 2.059; N -0.655 1.092 -1.586; H -0.260 0.813 -2.477; H -0.516 2.090 -1.476", "run_times": ["ωB97X-D3(BJ) relaxations of a neutral species, with its vibrations, and its single points in four functionals and with spin–orbit coupling, and its ions at that structure, its Hartree–Fock orbitals and its dipole in small fields, in PySCF (8 atoms): 754 s on 4 vCPUs (AMD EPYC).", "ωB97X-D3(BJ) single points of a neutral and its cation, with the neutral's Hartree–Fock orbitals and G0W0 levels, in PySCF (8 atoms): 41 s on 4 vCPUs (Intel Xeon)."]}